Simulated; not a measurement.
{"material": "amorphous Si₇₈B₂₂ oxide", "family": "silicate glasses and oxynitrides", "design": {"base": "Si", "second": "B", "second_percent": 22, "third": null, "third_percent": 0, "fourth": null, "fourth_percent": 0, "nitrogen": 0}, "nominal_atomic_percent": {"B": 7.61, "O": 65.4, "Si": 26.99}, "method": "The learned potential PET-MAD-S 1.6 cooled 6 melts of about 103 atoms (starting temperature 4300 to 4500 K) at 120 K/ps, with its pressure corrected to DFT's, to 45% of their starting temperature, and then to 300 K in a few ps. r²SCAN+rVV10 then relaxed each glass's atoms and volume at 0 K. Springs kept the hot anions from pairing. So fast a quench leaves more disorder than a real glass has, and the composition may really crystallise or unmix. VASP then calculated the cells in r²SCAN+rVV10 at one k-point, without spin. A cell counts as relaxed if no force is over 0.15 eV/Å. A learned potential proposes how the ions follow a strain or a field, and directions in which it slides are pinned. That can leave one cell's modulus a fifth too high. The moduli are Voigt's averages, an upper bound. Neighbours are counted within 1.32 times the cation's usual distance to its three nearest anions, and their means are over the cations. The mean bond length averages each kind of bond's median. The formation energy is from the elements' crystals and molecules, whose runs had their own cutoff and k-meshes, with no correction. The electrons' responses are plain r²SCAN's. The spectrum is of independent electrons on a finer mesh, with the empty bands raised by HSE06's shift. Tauc's line is fitted where α is 30,000 to 200,000 per cm, and no gap is given where it ends well below the cells' lowest transitions. The index is at 633 nm, from ε∞ in a finite field, with that spectrum's dispersion.", "check_against_measurements": {"summary": "Against measurements on dense films and bulk glasses of oxides and oxynitrides, this method's mean error, and its root-mean-square error in a change, were: density 1% low and 5% (45 cases); Young's modulus 18% low and 21% (29 cases); index 1% high and 3% (34 cases); dielectric constant κ 3% low and 37% (76 cases); Tauc gap 13% low and 23% (31 cases, and 1 with no value). Over amorphous materials of all sorts, they were 1% high and 2% for 50 bond lengths, and 1% high and 13% for 53 coordination numbers. No formation energy or thermal conductivity was compared.", "properties": {"density": {"bar": "met", "least_change_taken_as_resolved": "12%"}, "Young's modulus": {"bar": "missed, with an error in a change of 21% (23% among films), against a bar of 11% and 64% for predicting no change", "least_change_taken_as_resolved": "26%"}, "refractive index": {"bar": "missed, with an error in a change of 4.1% among films, against a bar of 3.5% and 19% for predicting no change", "least_change_taken_as_resolved": "7%"}, "dielectric constant κ": {"bar": "missed, with an error in a change of 37% (45% among films), against a bar of 15% and 90% for predicting no change", "least_change_taken_as_resolved": "57%"}, "Tauc gap": {"bar": "missed, with an error in a change of 23%, against a bar of 9% and 39% for predicting no change", "least_change_taken_as_resolved": "26%"}, "mean bond length": {"bar": "missed, with an error in a change of 2.7% among films, against a bar of 2% and 22% for predicting no change", "least_change_taken_as_resolved": "4%"}, "mean coordination number": {"bar": "missed, with an error in a change of 13% (15% among films), against a bar of 10% and 69% for predicting no change", "least_change_taken_as_resolved": "17%"}}}, "density_g_per_cm3": {"mean": 2.144, "standard_error": 0.038, "cells": 6}, "youngs_modulus_gpa": {"mean": 54.537, "standard_error": 2.546, "cells": 6}, "refractive_index": {"mean": 1.451, "standard_error": 0.006, "cells": 4}, "static_dielectric_constant": {"mean": 3.581, "standard_error": 0.045, "cells": 4}, "tauc_gap_ev": {"mean": 8.461, "standard_error": 0.05, "cells": 4}, "mean_coordination": {"mean": 3.766, "standard_error": 0.006, "cells": 6}, "mean_bond_length_angstrom": {"mean": 1.575, "standard_error": 0.001, "cells": 6}, "formation_energy_ev_per_atom": {"mean": -2.876, "standard_error": 0.006, "cells": 6}, "reuss_lower_bound_on_youngs_modulus_gpa": 46.386, "neighbours": {"B": {"O": {"number": 2.958, "median_distance_angstrom": 1.369}}, "O": {"B": {"number": 0.351, "median_distance_angstrom": 1.369}, "Si": {"number": 1.644, "median_distance_angstrom": 1.62}}, "Si": {"O": {"number": 4.0, "median_distance_angstrom": 1.62}}}, "spectrum": {"note": "Near and below the gap it includes the defect states that so fast a quench leaves.", "photon_energy_ev": [7.5, 8.0, 8.5, 9.0, 9.5, 10.0, 10.5, 11.0, 11.5], "epsilon_2": [0.002, 0.013, 0.047, 0.139, 0.463, 0.994, 1.306, 1.5, 1.806]}, "notes_on_the_results": {"remarks": ["HSE06's highest filled and lowest empty levels at Γ, which may be a defect's, lie 7.27, 7.41, 7.41, 7.55 eV apart in the cells. It puts the six levels on each side of the gap 1.14 eV further apart, on average, than r²SCAN does.", "Tauc's line is fitted to the cells' mean r²SCAN spectrum of independent electrons, raised by that much, where α is 30,000 to 200,000 cm⁻¹. α first reaches 10,000 cm⁻¹ at 8.40 eV and 100,000 cm⁻¹ at 9.45 eV.", "The cells' own indices are 1.443, 1.468, 1.451, 1.443, and those cells' mean density is 2.100 g/cm³."]}, "run_times": ["melt and quench on the learned potential PET-MAD-S 1.6 (with VASP's single points, to correct its pressure), 6 runs (101 to 104 atoms): 4,327 to 7,493 s each on 4 vCPUs (AMD EPYC, Intel Xeon).", "r²SCAN+rVV10 relaxation in VASP, 6 runs (101 to 104 atoms): 330 to 610 s each on 16 vCPUs (AMD EPYC, Intel Xeon).", "r²SCAN response to a field in VASP, 4 runs (101 to 104 atoms): 1,139 to 2,018 s each on 16 vCPUs (AMD EPYC).", "r²SCAN response to a field in VASP (again, by damped steps, as the Born charges had missed their sum rule), 2 runs (101 to 104 atoms): 1,521 to 1,716 s each on 16 vCPUs (AMD EPYC, Intel Xeon).", "r²SCAN+rVV10 force constants in VASP, 4 runs (101 to 104 atoms): 496 to 1,192 s each on 16 vCPUs (AMD EPYC).", "r²SCAN+rVV10 elastic constants in VASP, 6 runs (101 to 104 atoms): 534 to 1,659 s each on 16 vCPUs (AMD EPYC, Intel Xeon).", "HSE06 levels in VASP, 4 runs (101 to 104 atoms): 151 to 190 s each on 16 vCPUs (AMD EPYC, Intel Xeon).", "r²SCAN optical spectrum in VASP, 4 runs (101 to 104 atoms): 597 to 761 s each on 16 vCPUs (AMD EPYC)."]}